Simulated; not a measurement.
{"formula": "K2InBiO", "space_group": "P2_1/m", "property": "relaxed structure and formation energy", "method": {"name": "r²SCAN+rVV10", "program": "dft"}, "notes": ["A learned potential took the relaxation's first steps, and DFT finished it. No distortion of lower symmetry was looked for, except any that an order of spins or orbitals brings, so the crystal may be unstable against one.", "The values with spin–orbit coupling rest on a further run, with no atom moved. All the others leave it out.", "The hull is built from a list of measured and predicted phases of these elements, in the same method. Most of those were relaxed by a learned potential and then loosely by DFT, which in a few left the potential's cell as it was.", "Without spin–orbit coupling, which lowers free atoms of Tl, Pb, Bi and Po, the cohesive energy is too high.", "A label such as K1 counts that element's sites, in the structure's order.", "The formation energy is relative to bcc K, fcc In, rhombohedral Bi and O₂ molecules.", "Our list of phases has no other structure of this formula, so none was compared.", "Its two gaps alone don't show whether spin–orbit coupling has inverted the bands.", "Without spin–orbit coupling, the gap in r²SCAN+rVV10 of a compound of Pb, Bi or Po can be far wider than the real one, as it is in PbTe and Bi₂Te₃.", "With spin–orbit coupling a gap in r²SCAN+rVV10 is usually too narrow, unless the bands are inverted, so it needn't be nearer the real one than the gap without."], "caution": "Some of these results are doubtful; see the notes after them.", "structure": {"cell": {"a": 8.345, "b": 4.497, "c": 8.584, "beta": 113.28}, "sites": [["K", "2e", 0.0905, 0.25, 0.3904], ["K", "2e", 0.6423, 0.25, 0.2389], ["In", "2e", 0.1247, 0.25, 0.9319], ["Bi", "2e", 0.7278, 0.25, 0.8385], ["O", "2e", 0.1432, 0.25, 0.7019]], "relaxed_in": "r²SCAN+rVV10", "before_relaxation": {"source": "a calculated one from the Alexandria database", "space_group": "P2_1/m", "cell": {"a": 8.601, "b": 4.559, "c": 8.779, "beta": 110.41}, "sites": [["K", "2e", 0.0833, 0.25, 0.3877], ["K", "2e", 0.6351, 0.25, 0.2374], ["In", "2e", 0.1234, 0.25, 0.9246], ["Bi", "2e", 0.7401, 0.25, 0.8516], ["O", "2e", 0.1502, 0.25, 0.6986]]}}, "values": {"formation_energy_eV_per_atom": -0.976, "energy_above_hull_meV_per_atom": 70, "cohesive_energy_eV_per_atom": 2.95, "band_gap_eV": 0.54, "gap_is_direct": true, "least_direct_gap_eV": 0.54, "density_g_per_cm3": 4.69, "volume_Å3_per_atom": 29.59, "magnetic_order": "none", "formation_energy_with_spin_orbit_eV_per_atom": -0.97, "band_gap_with_spin_orbit_eV": 0.29, "least_direct_gap_with_spin_orbit_eV": 0.29, "dimensions_of_bonding": 3, "is_polar": false, "nearest_neighbours_Å": {"In–O": 2.04, "K–O": 2.53, "In–Bi": 2.92}, "neighbours": {"K1": "3 O (1 at 2.53 and 2 at 2.87 Å), 3 K (1 at 3.44 and 2 at 3.62 Å), 2 In at 3.47 Å and 2 Bi at 3.68 Å", "K2": "2 O at 2.79 Å (107° apart), 1 K at 3.44 Å, 2 In at 3.64 Å and 3 Bi (2 at 3.66 and 1 at 3.78 Å)", "In": "1 O at 2.04 Å and 3 Bi (2 at 2.92 and 1 at 3.08 Å) [InOBi₃ tetrahedron, angles 101 to 119°]", "Bi": "3 In (2 at 2.92 and 1 at 3.08 Å) and 5 K (2 at 3.66, 2 at 3.68 and 1 at 3.78 Å) [1 more K at 4.50 Å]", "O": "1 In at 2.04 Å and 5 K (1 at 2.53, 2 at 2.79 and 2 at 2.87 Å) [OInK₅ octahedron, uneven bonds, angles 75 to 107°]"}, "shortest_distances_of_other_pairs_Å": {"In–In": 3.56}, "lowest_mixture_of_other_formulas": [{"formula": "KInO2", "space_group": "R-3m", "share_of_atoms": 0.4, "formation_energy_eV_per_atom": -1.88, "structure_is_from": "the Materials Project"}, {"formula": "K11In6Bi9", "space_group": "P-1", "share_of_atoms": 0.325, "formation_energy_eV_per_atom": -0.475, "structure_is_from": "the Materials Project"}, {"formula": "K6InBi3", "space_group": "P-1", "share_of_atoms": 0.25, "formation_energy_eV_per_atom": -0.508, "structure_is_by_analogy": true}, {"formula": "KBi", "space_group": "P2_1/c", "share_of_atoms": 0.025, "formation_energy_eV_per_atom": -0.477, "structure_is_from": "the Materials Project"}], "energy_above_that_mixture_meV_per_atom": 70}, "notes_on_the_results": {"notes": ["With a gap as narrow as this crystal's, r²SCAN+rVV10 can put the wrong valley lowest, as it does in Ge.", "No moments survive from a start with parallel spins.", "The band gap is direct, at Γ."], "on_the_method": {"known_error": "On compounds with a large volume per atom in our tests, it missed measured formation enthalpies by 0.06 eV per atom and volumes by 1.7% on average. Its competing phases and elements may have used any of our builds. Put on one zero, their energies agreed within 0.13 meV per atom in nine of ten, but about one magnetic run in fifty ended in another state."}}, "run_times": {"relaxation_and_ground_state": ["The learned potential PET-MAD, first guess at the structure, which DFT may not use (10 atoms): 10 s on 4 vCPUs (AMD EPYC).", "r²SCAN+rVV10 single point, 2 runs (10 atoms): 13 s (48 k-points) and 19 s (32 k-points, spin-polarised) on 4 vCPUs (Intel Xeon).", "r²SCAN+rVV10 single point (10 atoms, 140 k-points): 12 s on 16 vCPUs (Intel Xeon).", "r²SCAN+rVV10 relaxation (10 atoms, 60 k-points, 8 steps): 13 s on 16 vCPUs (Intel Xeon).", "r²SCAN+rVV10 single point with band energies (10 atoms, 80 k-points, bands at 141 k-points): 12 s on 16 vCPUs (Intel Xeon).", "r²SCAN+rVV10 single point with band energies (10 atoms, 80 k-points, bands at 5 k-points): 18 s on 4 vCPUs (Intel Xeon).", "r²SCAN+rVV10+SOC single point with band energies, 2 runs (10 atoms, 48 k-points): 10 s (with a search for the band edges over many further k-points) and 14 s (bands at 13 k-points) on 16 vCPUs.", "Together these used 20 vCPU-minutes."]}}